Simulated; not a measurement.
{"formula": "La4Ni2GaGe4", "space_group": "C2/m", "property": "relaxed structure and formation energy", "method": {"name": "r²SCAN", "program": "dft", "known_error": "On alloys and other crystals with few anions or none in our tests, it missed measured formation enthalpies by 0.05 eV per atom and volumes by 1.5% on average. Its competing phases and elements may have used any of our builds. Put on one zero, their energies agreed within 0.13 meV per atom in nine of ten, but about one magnetic run in fifty ended in another state."}, "notes": ["A learned potential took the relaxation's first steps, and DFT finished it. No distortion of lower symmetry was looked for, except any that an order of spins or orbitals brings, so the crystal may be unstable against one.", "The hull is built from a list of measured and predicted phases of these elements, in the same method. Most of those were relaxed by a learned potential and then loosely by DFT, which in a few left the potential's cell as it was.", "In our tests the cohesive energies of 22 transition metals missed by 0.4 eV per atom on average, and a compound carries its elements' errors in proportion.", "The states at the Fermi level are averaged over about 0.1 eV.", "A label such as La1 counts that element's sites, in the structure's order.", "Our list of phases has no other structure of this formula, so none was compared."], "structure": {"cell": {"a": 16.245, "b": 4.347, "c": 7.207, "beta": 106.1}, "sites": [["La", "4i", 0.3501, 0, 0.0546], ["La", "4i", 0.4086, 0, 0.6292], ["Ni", "4i", 0.2088, 0, 0.6529], ["Ga", "2a", 0, 0, 0], ["Ge", "4i", 0.0616, 0, 0.6565], ["Ge", "4i", 0.2227, 0, 0.3106]], "relaxed_in": "r²SCAN", "before_relaxation": {"source": "a guess, made by putting other elements into a structure that a learned potential had relaxed, and scaling its cell", "space_group": "C2/m", "cell": {"a": 16.007, "b": 4.379, "c": 7.322, "beta": 108.73}, "sites": [["La", "4i", 0.3447, 0, 0.0551], ["La", "4i", 0.4086, 0, 0.6151], ["Ni", "4i", 0.2144, 0, 0.6489], ["Ga", "2a", 0, 0, 0], ["Ge", "4i", 0.0654, 0, 0.6588], ["Ge", "4i", 0.215, 0, 0.3007]]}}, "values": {"formation_energy_eV_per_atom": -0.782, "energy_above_hull_meV_per_atom": 64, "cohesive_energy_eV_per_atom": 4.73, "band_gap_eV": 0.0, "states_at_fermi_level_per_eV_per_atom": 0.5, "unenhanced_sommerfeld_coefficient_mJ_per_K2_per_mol_of_atoms": 1.17, "density_g_per_cm3": 7.02, "volume_Å3_per_atom": 22.23, "magnetic_order": "none", "dimensions_of_bonding": 3, "is_polar": false, "nearest_neighbours_Å": {"Ni–Ge": 2.4, "Ga–Ge": 2.92, "La–Ge": 3.08}, "neighbours": {"La1": "5 Ge (2 at 3.08, 1 at 3.13 and 2 at 3.37 Å), 3 Ni (1 at 3.16 and 2 at 3.35 Å), 2 Ga at 3.37 Å and 5 La at 3.45 to 3.98 Å", "La2": "7 Ge at 3.12 to 3.27 Å, 3 Ni (2 at 3.22 and 1 at 3.30 Å), 2 Ga at 3.45 Å and 4 La (1 at 3.45 and 3 at 3.92 to 3.98 Å)", "Ni": "4 Ge (1 at 2.40, 2 at 2.42 and 1 at 2.54 Å) and 6 La at 3.16 to 3.35 Å", "Ga": "2 Ge at 2.92 Å (180° apart) and 8 La (4 at 3.37 and 4 at 3.45 Å)", "Ge1": "1 Ni at 2.40 Å, 1 Ge at 2.57 Å (Ni–Ge–Ge 122°), 1 Ga at 2.92 Å and 6 La (2 at 3.08, 2 at 3.12 and 2 at 3.27 Å)", "Ge2": "3 Ni (2 at 2.42 and 1 at 2.54 Å) and 6 La at 3.13 to 3.37 Å"}, "shortest_distances_of_other_pairs_Å": {"Ni–Ni": 3.61}, "lowest_mixture_of_other_formulas": [{"formula": "La3Ni2Ge4", "space_group": "C2/m", "share_of_atoms": 0.573, "formation_energy_eV_per_atom": -0.847, "structure_is_from": "Alexandria"}, {"formula": "LaNiGe", "space_group": "I4_1md", "share_of_atoms": 0.164, "formation_energy_eV_per_atom": -0.765, "structure_is_by_analogy": true}, {"formula": "LaGa2", "space_group": "P6/mmm", "share_of_atoms": 0.136, "formation_energy_eV_per_atom": -0.819, "structure_is_from": "the Materials Project"}, {"formula": "La4Ge3", "space_group": "I-43d", "share_of_atoms": 0.127, "formation_energy_eV_per_atom": -0.974, "structure_is_by_analogy": true}], "energy_above_that_mixture_meV_per_atom": 64}, "notes_on_the_results": {"notes": ["The formation energy is relative to double hcp La, ferromagnetic fcc Ni, α-Ga and diamond Ge.", "No lower state came from starting with parallel or opposed spins."]}, "run_times": {"relaxation_and_ground_state": ["The learned potential PET-OMat, first guess at the structure, which DFT may not use (11 atoms): 10 s on 4 vCPUs (AMD EPYC).", "r²SCAN single point, 3 runs (11 atoms): from 21 s (160 k-points, light settings) to 24 s (48 k-points, spin-polarised) on 4 vCPUs (AMD EPYC), summing to 66 s.", "r²SCAN single point, 9 runs: from 12 s (11 atoms, 432 k-points) to 35 s (22 atoms, 98 k-points, spin-polarised, light settings) on 16 vCPUs (AMD EPYC), summing to 2.8 min.", "r²SCAN relaxation (11 atoms, 160 k-points, 7 steps): 20 s on 16 vCPUs (AMD EPYC).", "r²SCAN single point with band energies (11 atoms, 200 k-points, bands at 282 k-points): 23 s on 16 vCPUs (AMD EPYC).", "Together these used 61 vCPU-minutes."]}}